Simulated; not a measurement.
{"series": "Ions by the loss of Cl from AlClX2, in the gas", "what_changes": "the ligand X", "about": "These values are gathered from the members' own records, and the series may have further members that aren't given here. A pair of members is compared in the methods that have both. The methods disagree on it if two put it in opposite orders, each by more than any stated margin, and it's otherwise too close to tell if one is within that margin. Signs are counted likewise. A percentage is null where the mean size is within the margin. Agreement between methods doesn't show that they're right.", "quantities": [{"quantity": "the threshold at 0 K of dissociative attachment, with the electron on what is lost, in eV", "methods_and_checks": ["A threshold is the least energy that an electron has to bring for the parts at rest, with no barrier or resonance calculated, and a negative one means that the step gives out energy. Single points in PySCF, in a triple-zeta basis with diffuse functions (quadruple zeta for CCSD(T)), on ωB97X-D3(BJ) structures, with a shared spin–orbit shift and, unless the value is vertical, zero-point energy. A member may never have been made. Each ion has the lowest form that any start reached. Other isomers weren't searched for, and may lie lower. Thresholds of attachment aren't checked against measurements."], "members": [{"member": "e⁻ + AlH2Cl → AlH2 + Cl⁻ (X = H)", "ωB97M-V": 1.63, "PBE0-D3(BJ)": 1.48, "r²SCAN-D4": 1.48, "B2GP-PLYP-D3(BJ)": 1.58, "CCSD(T)": 1.62}, {"member": "e⁻ + AlMe2Cl → AlMe2 + Cl⁻ (X = Me)", "ωB97M-V": 1.78, "PBE0-D3(BJ)": 1.63, "r²SCAN-D4": 1.63, "B2GP-PLYP-D3(BJ)": 1.72, "CCSD(T)": 1.76}, {"member": "e⁻ + AlEt2Cl → AlEt2 + Cl⁻ (X = Et)", "ωB97M-V": 1.78, "PBE0-D3(BJ)": 1.62, "r²SCAN-D4": 1.63, "B2GP-PLYP-D3(BJ)": 1.71, "CCSD(T)": 1.75}, {"member": "e⁻ + AlF2Cl → AlF2 + Cl⁻ (X = F)", "ωB97M-V": 1.46, "PBE0-D3(BJ)": 1.32, "r²SCAN-D4": 1.33, "B2GP-PLYP-D3(BJ)": 1.4, "CCSD(T)": 1.47}, {"member": "e⁻ + AlClBr2 → AlBr2 + Cl⁻ (X = Br)", "ωB97M-V": 1.35, "PBE0-D3(BJ)": 1.22, "r²SCAN-D4": 1.22, "B2GP-PLYP-D3(BJ)": 1.31, "CCSD(T)": 1.38}, {"member": "e⁻ + AlCl(NH2)2 → Al(NH2)2 + Cl⁻ (X = NH2, amido)", "ωB97M-V": 1.78, "PBE0-D3(BJ)": 1.59, "r²SCAN-D4": 1.59, "B2GP-PLYP-D3(BJ)": 1.68, "CCSD(T)": 1.72}, {"member": "e⁻ + AlCl(NMe2)2 → Al(NMe2)2 + Cl⁻ (X = NMe2, dimethylamido)", "ωB97M-V": 1.78, "PBE0-D3(BJ)": 1.6, "r²SCAN-D4": 1.56, "B2GP-PLYP-D3(BJ)": 1.7, "CCSD(T)": 1.72}, {"member": "e⁻ + AlCl(OH)2 → Al(OH)2 + Cl⁻ (X = OH, hydroxo)", "ωB97M-V": 1.59, "PBE0-D3(BJ)": 1.44, "r²SCAN-D4": 1.43, "B2GP-PLYP-D3(BJ)": 1.54, "CCSD(T)": 1.59}], "agreement": {"margin": 0.05, "all methods": {"on_each_member's_sign": {"agree": 8, "disagree": 0}, "on_each_pair's_order": {"agree": 21, "disagree": 0, "too_close_to_tell": 7}}, "PBE0-D3(BJ) against ωB97M-V": {"on_each_member's_sign": {"agree": 8, "disagree": 0}, "on_each_pair's_order": {"agree": 21, "disagree": 0, "too_close_to_tell": 7}, "mean_difference": -0.156, "mean_absolute_difference_as_percent_of_the_mean_size": 9.5, "mean_absolute_difference_in_changes_between_members_as_percent_of_their_mean_size": 12.2}, "r²SCAN-D4 against ωB97M-V": {"on_each_member's_sign": {"agree": 8, "disagree": 0}, "on_each_pair's_order": {"agree": 21, "disagree": 0, "too_close_to_tell": 7}, "mean_difference": -0.16, "mean_absolute_difference_as_percent_of_the_mean_size": 9.7, "mean_absolute_difference_in_changes_between_members_as_percent_of_their_mean_size": 18.0}, "B2GP-PLYP-D3(BJ) against ωB97M-V": {"on_each_member's_sign": {"agree": 8, "disagree": 0}, "on_each_pair's_order": {"agree": 21, "disagree": 0, "too_close_to_tell": 7}, "mean_difference": -0.0638, "mean_absolute_difference_as_percent_of_the_mean_size": 3.9, "mean_absolute_difference_in_changes_between_members_as_percent_of_their_mean_size": 11.8}, "CCSD(T) against ωB97M-V": {"on_each_member's_sign": {"agree": 8, "disagree": 0}, "on_each_pair's_order": {"agree": 21, "disagree": 0, "too_close_to_tell": 7}, "mean_difference": -0.0175, "mean_absolute_difference_as_percent_of_the_mean_size": 1.7, "mean_absolute_difference_in_changes_between_members_as_percent_of_their_mean_size": 20.3}}}, {"quantity": "the threshold at 0 K of dissociative ionisation, in eV", "methods_and_checks": ["A threshold is the least energy that an electron has to bring for the parts at rest, with no barrier or resonance calculated, and a negative one means that the step gives out energy. Single points in PySCF, in a triple-zeta basis with diffuse functions (quadruple zeta for CCSD(T)), on ωB97X-D3(BJ) structures, with a shared spin–orbit shift and, unless the value is vertical, zero-point energy. A member may never have been made. Each ion has the lowest form that any start reached. Other isomers weren't searched for, and may lie lower. The check that follows covers only the members that are marked as within it. On 16 measured thresholds of dissociative ionisation (of halomethanes, three hydrides and three carbonyls), ωB97M-V is off by a mean of 0.25 eV (2.1%), which passes the limit of 3% that was set beforehand, as do its trends."], "members": [{"member": "e⁻ + AlH2Cl → AlH2⁺ + Cl + 2 e⁻ (X = H)", "ωB97M-V": 12.18, "PBE0-D3(BJ)": 12.22, "r²SCAN-D4": 12.34, "B2GP-PLYP-D3(BJ)": 12.14, "CCSD(T)": 12.24}, {"member": "e⁻ + AlMe2Cl → AlMe2⁺ + Cl + 2 e⁻ (X = Me)", "ωB97M-V": 11.36, "PBE0-D3(BJ)": 11.35, "r²SCAN-D4": 11.46, "B2GP-PLYP-D3(BJ)": 11.33, "CCSD(T)": 11.45}, {"member": "e⁻ + AlEt2Cl → AlEt2⁺ + Cl + 2 e⁻ (X = Et)", "ωB97M-V": 11.27, "PBE0-D3(BJ)": 11.22, "r²SCAN-D4": 11.35, "B2GP-PLYP-D3(BJ)": 11.21, "CCSD(T)": 11.34}, {"member": "e⁻ + AlF2Cl → AlF2⁺ + Cl + 2 e⁻ (X = F)", "ωB97M-V": 13.62, "PBE0-D3(BJ)": 13.64, "r²SCAN-D4": 13.7, "B2GP-PLYP-D3(BJ)": 13.58, "CCSD(T)": 13.63}, {"member": "e⁻ + AlClBr2 → AlBr2⁺ + Cl + 2 e⁻ (X = Br)", "ωB97M-V": 12.43, "PBE0-D3(BJ)": 12.4, "r²SCAN-D4": 12.47, "B2GP-PLYP-D3(BJ)": 12.34, "CCSD(T)": 12.45}, {"member": "e⁻ + AlCl(NH2)2 → Al(NH2)2⁺ + Cl + 2 e⁻ (X = NH2, amido)", "ωB97M-V": 11.83, "PBE0-D3(BJ)": 11.83, "r²SCAN-D4": 11.93, "B2GP-PLYP-D3(BJ)": 11.8, "CCSD(T)": 11.89}, {"member": "e⁻ + AlCl(NMe2)2 → Al(NMe2)2⁺ + Cl + 2 e⁻ (X = NMe2, dimethylamido)", "ωB97M-V": 11.51, "PBE0-D3(BJ)": 11.48, "r²SCAN-D4": 11.56, "B2GP-PLYP-D3(BJ)": 11.42, "CCSD(T)": 11.51}, {"member": "e⁻ + AlCl(OH)2 → Al(OH)2⁺ + Cl + 2 e⁻ (X = OH, hydroxo)", "note": "Al(OH)2⁺ keeps 2 imaginary modes, of up to 89i cm⁻¹, which pushing the atoms that way didn't remove.", "ωB97M-V": 12.32, "PBE0-D3(BJ)": 12.35, "r²SCAN-D4": 12.42, "B2GP-PLYP-D3(BJ)": 12.27, "CCSD(T)": 12.36}], "agreement": {"margin": 0.05, "all methods": {"on_each_member's_sign": {"agree": 8, "disagree": 0}, "on_each_pair's_order": {"agree": 27, "disagree": 0, "too_close_to_tell": 1}}, "PBE0-D3(BJ) against ωB97M-V": {"on_each_member's_sign": {"agree": 8, "disagree": 0}, "on_each_pair's_order": {"agree": 27, "disagree": 0, "too_close_to_tell": 1}, "mean_difference": -0.00375, "mean_absolute_difference_as_percent_of_the_mean_size": 0.2, "mean_absolute_difference_in_changes_between_members_as_percent_of_their_mean_size": 4.4}, "r²SCAN-D4 against ωB97M-V": {"on_each_member's_sign": {"agree": 8, "disagree": 0}, "on_each_pair's_order": {"agree": 27, "disagree": 0, "too_close_to_tell": 1}, "mean_difference": 0.0888, "mean_absolute_difference_as_percent_of_the_mean_size": 0.7, "mean_absolute_difference_in_changes_between_members_as_percent_of_their_mean_size": 4.8}, "B2GP-PLYP-D3(BJ) against ωB97M-V": {"on_each_member's_sign": {"agree": 8, "disagree": 0}, "on_each_pair's_order": {"agree": 28, "disagree": 0}, "mean_difference": -0.0537, "mean_absolute_difference_as_percent_of_the_mean_size": 0.4, "mean_absolute_difference_in_changes_between_members_as_percent_of_their_mean_size": 3.2}, "CCSD(T) against ωB97M-V": {"on_each_member's_sign": {"agree": 8, "disagree": 0}, "on_each_pair's_order": {"agree": 28, "disagree": 0}, "mean_difference": 0.0438, "mean_absolute_difference_as_percent_of_the_mean_size": 0.4, "mean_absolute_difference_in_changes_between_members_as_percent_of_their_mean_size": 4.4}}}, {"quantity": "the threshold at 0 K of dissociative attachment, with the electron on what remains, in eV", "methods_and_checks": ["A threshold is the least energy that an electron has to bring for the parts at rest, with no barrier or resonance calculated, and a negative one means that the step gives out energy. Single points in PySCF, in a triple-zeta basis with diffuse functions (quadruple zeta for CCSD(T)), on ωB97X-D3(BJ) structures, with a shared spin–orbit shift and, unless the value is vertical, zero-point energy. A member may never have been made. Each ion has the lowest form that any start reached. Other isomers weren't searched for, and may lie lower. Thresholds of attachment aren't checked against measurements."], "members": [{"member": "e⁻ + AlH2Cl → AlH2⁻ + Cl (X = H)", "ωB97M-V": 4.1, "PBE0-D3(BJ)": 4.01, "r²SCAN-D4": 4.12, "B2GP-PLYP-D3(BJ)": 4.16, "CCSD(T)": 4.02}, {"member": "e⁻ + AlMe2Cl → AlMe2⁻ + Cl (X = Me)", "ωB97M-V": 4.44, "PBE0-D3(BJ)": 4.38, "r²SCAN-D4": 4.48, "B2GP-PLYP-D3(BJ)": 4.42, "CCSD(T)": 4.29}, {"member": "e⁻ + AlEt2Cl → AlEt2⁻ + Cl (X = Et)", "ωB97M-V": 4.33, "PBE0-D3(BJ)": 4.27, "r²SCAN-D4": 4.36, "B2GP-PLYP-D3(BJ)": 4.32, "CCSD(T)": 4.19}, {"member": "e⁻ + AlF2Cl → AlF2⁻ + Cl (X = F)", "ωB97M-V": 2.97, "PBE0-D3(BJ)": 2.95, "r²SCAN-D4": 3.13, "B2GP-PLYP-D3(BJ)": 3.03, "CCSD(T)": 3.0}, {"member": "e⁻ + AlClBr2 → AlBr2⁻ + Cl (X = Br)", "ωB97M-V": 2.36, "PBE0-D3(BJ)": 2.37, "r²SCAN-D4": 2.55, "B2GP-PLYP-D3(BJ)": 2.41, "CCSD(T)": 2.4}, {"member": "e⁻ + AlCl(NH2)2 → Al(NH2)2⁻ + Cl (X = NH2, amido)", "ωB97M-V": 4.24, "PBE0-D3(BJ)": 4.17, "r²SCAN-D4": 4.29, "B2GP-PLYP-D3(BJ)": 4.24, "CCSD(T)": 4.15}, {"member": "e⁻ + AlCl(NMe2)2 → Al(NMe2)2⁻ + Cl (X = NMe2, dimethylamido)", "ωB97M-V": 4.08, "PBE0-D3(BJ)": 4.02, "r²SCAN-D4": 4.09, "B2GP-PLYP-D3(BJ)": 4.14, "CCSD(T)": 4.02}, {"member": "e⁻ + AlCl(OH)2 → Al(OH)2⁻ + Cl (X = OH, hydroxo)", "ωB97M-V": 3.68, "PBE0-D3(BJ)": 3.64, "r²SCAN-D4": 3.78, "B2GP-PLYP-D3(BJ)": 3.71, "CCSD(T)": 3.65}], "agreement": {"margin": 0.05, "all methods": {"on_each_member's_sign": {"agree": 8, "disagree": 0}, "on_each_pair's_order": {"agree": 26, "disagree": 0, "too_close_to_tell": 2}}, "PBE0-D3(BJ) against ωB97M-V": {"on_each_member's_sign": {"agree": 8, "disagree": 0}, "on_each_pair's_order": {"agree": 27, "disagree": 0, "too_close_to_tell": 1}, "mean_difference": -0.0488, "mean_absolute_difference_as_percent_of_the_mean_size": 1.4, "mean_absolute_difference_in_changes_between_members_as_percent_of_their_mean_size": 4.4}, "r²SCAN-D4 against ωB97M-V": {"on_each_member's_sign": {"agree": 8, "disagree": 0}, "on_each_pair's_order": {"agree": 27, "disagree": 0, "too_close_to_tell": 1}, "mean_difference": 0.075, "mean_absolute_difference_as_percent_of_the_mean_size": 2.0, "mean_absolute_difference_in_changes_between_members_as_percent_of_their_mean_size": 9.5}, "B2GP-PLYP-D3(BJ) against ωB97M-V": {"on_each_member's_sign": {"agree": 8, "disagree": 0}, "on_each_pair's_order": {"agree": 27, "disagree": 0, "too_close_to_tell": 1}, "mean_difference": 0.0287, "mean_absolute_difference_as_percent_of_the_mean_size": 1.0, "mean_absolute_difference_in_changes_between_members_as_percent_of_their_mean_size": 4.8}, "CCSD(T) against ωB97M-V": {"on_each_member's_sign": {"agree": 8, "disagree": 0}, "on_each_pair's_order": {"agree": 26, "disagree": 0, "too_close_to_tell": 2}, "mean_difference": -0.06, "mean_absolute_difference_as_percent_of_the_mean_size": 2.1, "mean_absolute_difference_in_changes_between_members_as_percent_of_their_mean_size": 10.3}}}]}